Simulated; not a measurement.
{"formula": "AgMg2InS4", "space_group": "I-42m", "property": "point defect", "of": {"defect": "Al on Mg's site"}, "method": {"name": "DD-RSH-CAM supercell at one k-point, with the atoms held where r²SCAN left them after a search in PBEsol, and corrected for its size", "program": "VASP 6.6.1, with our DFT code for the band gap and the permittivities, and pydefect 0.10.1 for the correction", "known_error": "Seventeen donors' levels were 0.19 eV from measured ones on average, but the six deeper than 0.1 eV were 0.4 off and the worst 1.7."}, "notes": ["Charges from +1 to −1 were calculated, in a supercell of 48 atoms whose images lie 10.8 Å apart. There, at one mean-value k-point, away from Γ, VASP relaxed eleven defect structures with PBEsol, and then, with r²SCAN, the best at each charge that the defect held. A relaxation stops, often at its first step in the second functional, once it is predicted to gain under 4 meV more in the first or 8 meV in the second, and that gain is counted. One that runs out of steps may have up to 50 meV left. The size correction (after Kumagai and Oba) uses a static permittivity of 7.4 to 7.6 by axis.", "Only the nearest neighbours are listed, so longer bonds may be left out.", "A shallow level's depth isn't the hybrid's own, since the model takes its mass and permittivity from the study in r²SCAN.", "The remaining notes are on the crystal's structure and ground state.", "r²SCAN puts Cu's and Ag's filled d levels too high, so such a compound's gap is typically 0.6 to 1.1 eV too narrow, and can close."], "structure": {"cell": {"a": 5.797, "c": 11.238}, "sites": [["Ag", "2a", 0, 0, 0], ["Mg", "4d", 0, 0.5, 0.25], ["In", "2b", 0, 0, 0.5], ["S", "8i", 0.2429, 0.2429, 0.3698]], "relaxed_in": "r²SCAN", "starting_structure": "a calculated one from the Alexandria database"}, "values": {"host_band_gap_eV": 3.61, "stable_charges": [1, 0], "further_charges_may_be_stable": true, "transition_levels": [{"charges": "+1/0", "above_valence_band_eV": 3.55, "below_conduction_band_eV": 0.06, "kind": "shallow donor"}]}, "ground_state": {"method": "r²SCAN", "program": "our DFT code", "energy_above_hull_meV_per_atom": 15, "magnetic_order": "none"}, "notes_on_the_results": {"notes": ["VASP then ran DD-RSH-CAM on three of the defect's structures and on the perfect cell, with the atoms held. Those are the states that were stable in r²SCAN or might become so, and the hybrid hasn't tested any other charge. The valence-band top is the perfect cell's highest level, moved by r²SCAN's step from its k-point to the true top, and the gap of 3.6 eV is DD-RSH-CAM's by our DFT code. DD-RSH-CAM's share of exact exchange falls from 100% at short range to 21% at long range, which is the inverse of the crystal's electronic permittivity, and is half way between at 0.4 Å.", "As the Fermi level rises through the gap, the defect's charge goes from +1 to 0. (+1/0) is shallow: no deeper state of its electron was found, and a hydrogen-like model with a calculated band mass of 0.25 free-electron masses binds it by roughly 0.061 eV. No negative state was found to be stable in the gap (but no starting structure put a second electron into the first one's distortion).", "Counting from the valence-band top, the study from r²SCAN's energies, in HSE06's gap of 2.8 eV, has (+1/0) at 2.59 eV. That puts (+1/0) 0.23 eV below HSE06's conduction-band bottom. That study's energy at a charge of 0 isn't plain r²SCAN's, whose self-interaction tends to spread a carrier. The trapped electron's energy is taken from its orbital, as calculated in the same structure without that carrier. Not all of that study's levels are settled.", "At a charge of +1, it has 4 S at 2.29 Å, where Mg had 4 S at 2.45 Å.", "At a charge of −1 the extra electrons spread widely from each of the search's usual starting structures that settled in PBEsol, whose conduction band lies too low. So three distorted starting structures were relaxed again at a k-point where that band lies 0.51 eV higher. The lowest structure that kept those electrons localised was relaxed in r²SCAN at the usual k-point, and kept them there too."]}, "run_times": {"this_property": ["Our DFT code, r²SCAN DFPT permittivity and Born charges with their ground state (8 atoms, 75 k-points, further k-points of its own for the field's response): 34 s on 4 vCPUs (AMD EPYC).", "Our DFT code, RPA@r²SCAN dielectric matrix at one q-point with its ground state (8 atoms, 4 k-points, 788 empty bands, 150 eV screening cutoff): 19 s on 16 vCPUs (AMD EPYC).", "Our DFT code, DD-RSH-CAM single point (8 atoms, 75 k-points): 38 s on 16 vCPUs (AMD EPYC).", "Our DFT code, r²SCAN single point (8 atoms, 75 k-points): 7 s on 4 vCPUs (AMD EPYC).", "Our DFT code, HSE06 single point (8 atoms, 75 k-points): 27 s on 16 vCPUs (AMD EPYC).", "Our DFT code, r²SCAN single point with band energies (8 atoms, 5×5×5 k-mesh, bands at 4 k-points): 8 s on 4 vCPUs (AMD EPYC).", "Our DFT code, r²SCAN DFPT Γ-point phonons, permittivity and Born charges with their ground state (8 atoms, 75 k-points, further k-points of its own for the field's response): 19 s on 16 vCPUs (AMD EPYC).", "pydefect, finite-size charge corrections, 17 runs: 2 to 3 s each on 4 vCPUs (AMD EPYC), summing to 40 s.", "Its runs, timed or not, include those on the perfect crystal, and the semilocal search for the defect's structures."]}}